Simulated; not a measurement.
{"formula": "C8H8Cd2N16", "space_group": "P2_1/c", "property": "Bader charges", "method": {"name": "r²SCAN+rVV10, with Bader's analysis of the density", "program": "our DFT code", "known_error": "In our tests on over 100 crystals, our DFT code's and VASP's mean charges of an element differed by 0.01 e in the median, and by about 0.3 e at most, in perchlorates, where our DFT code's match a calculation with all the electrons."}, "notes": ["Sites are numbered by element in the order of the structure's list, and are given only where an element's atoms differ by 0.05 e or more.", "A Bader charge is not an oxidation state: in a salt it's usually smaller, and in an alloy it also counts how the atoms share the space.", "Our own script averages the atoms' charges, and gives any maximum of the density on a bond between two like atoms of a non-metal or metalloid to those atoms.", "The remaining notes are on the crystal's structure and ground state.", "The gap in r²SCAN+rVV10 is typically 20 to 30% too narrow, by our tests."], "structure": {"cell": {"a": 8.612, "b": 8.535, "c": 13.141, "beta": 129.68}, "sites": [["Cd", "4e", 0.13, 0.189, 0.1336], ["C", "4e", 0.0156, 0.5858, 0.7425], ["C", "4e", 0.2155, 0.2204, 0.9209], ["C", "4e", 0.2314, 0.5938, 0.0961], ["C", "4e", 0.389, 0.7096, 0.6104], ["N", "4e", 0.0175, 0.5494, 0.6459], ["N", "4e", 0.0871, 0.018, 0.5529], ["N", "4e", 0.1257, 0.1933, 0.7927], ["N", "4e", 0.135, 0.1364, 0.9624], ["N", "4e", 0.2043, 0.73, 0.0333], ["N", "4e", 0.3655, 0.17, 0.4968], ["N", "4e", 0.4209, 0.5702, 0.2053], ["N", "4e", 0.4775, 0.1969, 0.2855], ["H", "4e", 0.1173, 0.5336, 0.8397], ["H", "4e", 0.4618, 0.162, 0.4777], ["H", "4e", 0.4376, 0.1771, 0.5948], ["H", "4e", 0.4292, 0.5974, 0.5955]], "relaxed_in": "r²SCAN+rVV10", "starting_structure": "a measured one from the Crystallography Open Database"}, "values": {"mean_charges_e": {"Cd": 1.31, "C": 1.3, "N": -0.95, "H": 0.28}, "charges_of_unlike_sites_e": {"C1": 1.07, "C2": 1.56, "C3": 1.51, "C4": 1.05, "N1": -0.86, "N2": -0.6, "N3": -1.31, "N4": -0.83, "N5": -1.31, "N6": -1.23, "N7": -0.7, "N8": -0.79, "H1": 0.12, "H2": 0.42, "H3": 0.44, "H4": 0.15}, "mean_basin_volumes_Å3": {"Cd": 15.7, "C": 7.1, "N": 14.0, "H": 4.8}}, "ground_state": {"method": "r²SCAN+rVV10", "program": "our DFT code", "energy_above_hull_meV_per_atom": 162, "magnetic_order": "none"}, "notes_on_the_results": {"notes": ["The basins leave out 5% of the cell, where the density is under 0.001 electrons per bohr³."]}, "run_times": {"this_property": ["Our DFT code, r²SCAN+rVV10 single point with Bader charges (68 atoms, 54 k-points): 45 s on 16 vCPUs (AMD EPYC)."]}}